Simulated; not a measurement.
{"formula": "Hg2P2Se6", "space_group": "C2/c", "property": "point defect", "of": {"defect": "O on Se's site", "site": ["Se", "8f", 0.2142, 0.1096, 0.1583]}, "method": {"name": "r²SCAN+rVV10 supercell at one k-point, searched from several starting structures in PBEsol, corrected for its size, and set against HSE06's band edges", "program": "VASP 6.6.1, with our DFT code for the band edges and the permittivity, and pydefect 0.10.1 for the correction"}, "notes": ["Charges from +2 to −2 were calculated, in a supercell of 60 atoms whose images lie 11.4 Å apart. There, at one mean-value k-point, away from Γ, VASP relaxed 19 defect structures with PBEsol, and then, with r²SCAN+rVV10, the best at each charge that the defect held. A relaxation stops, often at its first step in the second functional, once it is predicted to gain under 4 meV more in the first or 8 meV in the second, and that gain is counted. One that runs out of steps may have up to 50 meV left. The size correction (after Kumagai and Oba) uses a static permittivity taken as 7.7 to 17.9 by axis. In our DFT code's perturbation theory with r²SCAN a polar vibration is too near zero in frequency to fix the permittivity, and that vibration is taken as real and very soft. Of three sites it is on the one that is lowest at a charge of 0, by 0.02 and 0.14 eV in PBEsol. Its other charges were started only there, and on another site its levels may differ.", "O₂ is taken as no richer than at 1000 K and 1 bar, and all else is at 0 K.", "The remaining notes are on the crystal's structure and ground state.", "The gap in r²SCAN+rVV10 is typically 20 to 30% too narrow, by our tests."], "caution": "Some of these results are doubtful; see the notes after them.", "values": {"host_band_gap_eV": 1.9, "stable_charges": [0, -2], "transition_levels": [{"charges": "0/-2", "above_valence_band_eV": 1.73, "below_conduction_band_eV": 0.16}], "formation_energy_with_fermi_level_at_valence_band_top_eV": {"+2": 0.71, "0": 0.7, "-1": 2.67, "-2": 4.17}, "formation_energy_with_fermi_level_in_mid_gap_eV": 0.7, "growth_for_these_energies": {"favours_the_defect": "most", "chemical_potentials_from_elements_at_0_K_eV": {"O": -3.03, "Se": -0.22}, "in_equilibrium_with": ["elemental P", "solid HgSe from the Materials Project", "solid P₂O₅ from the Materials Project"]}, "capture_of_a_carrier": {"charge_before": -2, "captures": "hole", "zero_phonon_line_eV": 1.5, "relaxation_energy_eV": 0.72, "mean_phonon_energy_meV": 15, "huang_rhys_factor": 47.0, "classical_barrier_to_nonradiative_capture_eV": 0.21, "emission_peak_if_radiative_eV": 0.77, "emission_width_at_300_K_eV": 0.46}}, "structure": {"cell": {"a": 6.572, "b": 11.445, "c": 13.691, "beta": 98.28}, "sites": [["Hg", "8f", 0.1765, 0.0918, 0.4393], ["P", "8f", 0.206, 0.2339, 0.9168], ["Se", "8f", 0.1188, 0.4186, 0.1227], ["Se", "8f", 0.1279, 0.1996, 0.6124], ["Se", "8f", 0.2142, 0.1096, 0.1583]], "relaxed_in": "r²SCAN+rVV10", "starting_structure": "a measured one from the Crystallography Open Database"}, "ground_state": {"method": "r²SCAN+rVV10", "program": "our DFT code", "energy_above_hull_meV_per_atom": 0, "magnetic_order": "none"}, "notes_on_the_results": {"notes": ["Aligned by the mean electrostatic potential, HSE06's valence-band top lies 0.25 eV below r²SCAN+rVV10's, and its conduction-band bottom 0.24 eV above r²SCAN+rVV10's, whose gap is 1.40 eV with the supercell's settings. These values leave out spin–orbit coupling, which narrows the ground state's gap by 0.04 eV. Unless it is said below, a deep level stays put while those edges move, so its depth changes by that edge's shift.", "The level (0/−2) takes more than one electron at once (negative U), and there the charge −1 lies 0.24 eV higher. No positive state was found to be stable in the gap (though the crossing (+2/0) lies only 0.01 eV inside the valence band).", "At a charge of 0, it has 1 P at 1.49 Å, where Se had 1 P at 2.17 Å, and lies 0.6 Å off the site. At a charge of −2, it has 1 P at 1.50 Å, where Se had 1 P at 2.17 Å, and lies 0.7 Å off the site, and one Se atom has moved 1.0 Å towards the defect's site.", "At a charge of +2 it or the atoms near it can rearrange, but the best such structure that was found misses being stable by 0.02 eV where it comes nearest: it has 1 P at 1.49 Å, where Se had 1 P at 2.17 Å, and lies 0.8 Å off the site, and one Hg atom has moved 1.6 Å off its site.", "At a charge of −2 the defect can capture a hole from the valence-band top, which frees 1.50 eV. The atoms then move, by 15.3 amu^½ Å in mass-weighted distance, and give 0.72 eV to phonons, so the emission peaks at 0.77 eV. By the forces that set off that motion, the phonons' mean energy is 15 meV, and so the Huang–Rhys factor is 47. That makes the band 0.25 eV wide at half its height in the cold, and 0.46 eV at 300 K. The two states' parabolas cross 0.21 eV up, which is the classical barrier to capture without light. Any error in HSE06's gap passes into these energies. This capture is at the level (−1/−2), 1.50 eV above the valence-band top and 0.40 eV below the conduction-band bottom. That isn't among the levels above, since the state at a charge of −1 misses being stable by 0.24 eV where it comes nearest. In that state, with one unpaired electron and 58% of the atoms' spin on one Hg and one Se, it has 1 P at 1.50 Å, where Se had 1 P at 2.17 Å, and lies 0.6 Å off the site. Stiff modes rule the phonons' mean energy, so the Huang–Rhys factor is a lower bound. In our tests in GaN, this method's emission peaks were 0.15 to 0.9 eV too low.", "That near the conduction-band bottom, and at so high a charge, (0/−2) may not lie in the gap at all, given the error of the correction for the cell's size.", "The level (0/−2) lies inside r²SCAN's own conduction band, and would leave the gap if it moved with that edge to HSE06's. By this method, the last two electrons at a charge of −2 leave the spin as it was, and this O's bonds about as long. So they may be a pair that the perfect crystal would trap too, which wasn't calculated, and that charge may not be the defect's own. An electron that might trap itself beside it wasn't sought. Only the nearest neighbours are listed, so longer bonds may be left out."], "on_the_method": {"known_error": "This sort of defect wasn't checked systematically, but donors' levels deeper than 0.1 eV were 0.4 eV from measured ones on average, and anion vacancies' 0.6 eV; formation energies were 0.5 eV off for Schottky and Frenkel pairs, nearly all in halides, and a like calculation of neutral oxygen vacancies was 0.8 eV off."}}, "run_times": {"this_property": ["Our DFT code, r²SCAN single point (20 atoms, 24 k-points): 17 s on 4 vCPUs (AMD EPYC).", "Our DFT code, r²SCAN single point (20 atoms, 105 k-points): 13 s on 16 vCPUs (AMD EPYC).", "Our DFT code, r²SCAN single point with band energies, 3 runs (20 atoms): from 7 s (45 k-points, bands at 4 k-points) to 27 s (24 k-points, bands at 67 k-points) on 16 vCPUs, summing to 53 s.", "Our DFT code, r²SCAN single point with band energies, 2 runs (20 atoms, 24 k-points): 19 s (bands at 5 k-points) and 24 s (bands at 8 k-points) on 4 vCPUs (AMD EPYC).", "Our DFT code, HSE06 single point with band energies (20 atoms, 30 k-points, bands at 4 k-points): 3.0 min on 32 vCPUs (Intel Xeon).", "Our DFT code, r²SCAN DFPT Γ-point phonons, permittivity and Born charges with their ground state (20 atoms, 50 k-points, further k-points of its own for the field's response): 1.8 min on 16 vCPUs (AMD EPYC).", "pydefect, finite-size charge corrections, 20 runs: 1 to 5 s each on 4 vCPUs (AMD EPYC), summing to 50 s.", "Its runs, timed or not, include those on the perfect crystal, and any on an element, but not those behind its hull of competing phases."]}}